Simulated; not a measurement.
{"formula": "Ca5In2Sb6", "space_group": "Pbam", "property": "refractive index and optical absorption", "method": {"name": "r²SCAN+rVV10 by independent particles, moved to HSE06's gap, without excitons, local fields, phonons or spin–orbit coupling", "program": "dft", "known_error": "In our tests on 54 crystals with direct gaps over 1.2 eV, it missed the refractive index measured below the gap by 3% on average, while Abbe numbers were about a quarter too high, and absorption near the edge was often only half the measured."}, "notes": ["Local fields, which are strong in a molecule or a molecular ion, would lower the index most along its bonds, and can halve the birefringence. If p, d or f levels of Sb form a band edge, spin–orbit coupling mixes them, which can brighten a weak or forbidden transition, though not one that parity forbids, and can shrink the spread between polarisations.", "Coordinates of k are in the reciprocal axes of the conventional cell."], "caution": "Some of these results are doubtful; see the notes after them.", "structure": {"cell": {"a": 12.085, "b": 14.233, "c": 4.564}, "sites": [["Ca", "2a", 0, 0, 0], ["Ca", "4g", 0.0904, 0.2478, 0], ["Ca", "4g", 0.1772, 0.5148, 0], ["In", "4h", 0.1634, 0.7135, 0.5], ["Sb", "4g", 0.1625, 0.8295, 0], ["Sb", "4h", 0.037, 0.4044, 0.5], ["Sb", "4h", 0.1504, 0.093, 0.5]], "relaxed_in": "r²SCAN+rVV10", "starting_structure": "a calculated one from the Materials Project"}, "values": {"refractive_index_at_long_wavelengths": 3.54, "electronic_permittivity": 12.6, "refractive_index_at_589_nm": 4.22, "refractive_index_at_589_nm_by_polarisation": {"along a": 4.26, "along b": 4.32, "along c": 4.11}, "birefringence_at_long_wavelengths": 0.39, "birefringence_at_589_nm": 0.216, "abbe_number": null, "onset_of_direct_absorption_at_1_per_μm_eV": 1.05, "onset_above_band_gap_eV": 0.42, "onset_of_direct_absorption_at_10_per_μm_eV": 1.66, "direct_absorption_at_589_nm_per_μm": 19, "efficiency_of_an_ideal_solar_cell_0.5_μm_thick_by_direct_absorption_percent": 15.9}, "ground_state": {"method": "r²SCAN+rVV10", "program": "dft", "energy_above_hull_meV_per_atom": 0, "magnetic_order": "none"}, "notes_on_the_results": {"notes": ["Every transition is moved up by 0.26 eV, which makes the least direct gap 0.63 eV, as in HSE06. That is also its band gap.", "The transition across r²SCAN+rVV10's least direct gap, at a point near k = (0, 0.41, 0), is weak: its Kane energy 2|p|²/m is 0.02 eV, as a mean over polarisations (0.00 along a, 0.00 along b and 0.07 along c). That is summed over the 2 transitions within about 0.03 eV of the lowest. The first transition at that point whose mean Kane energy is 1 eV or more lies 0.70 eV higher.", "Direct absorption that is under 1 per μm, but can still matter in a thick piece, begins at the least direct gap of 0.63 eV.", "Some polarisation reaches 1 per μm at 1.03 eV, and at 1.18 eV all of them do, a spread of 0.15 eV. By axis, it is first reached at 1.03 eV along a, 1.06 eV along b and 1.18 eV along c.", "Up to 8 eV, the mean ε₂, smoothed, has a peak of 20 at 3.4 eV.", "Light of 589 nm lies above the direct gap, so the index there is the real part of a complex one, which we haven't tested and which can change fast with the wavelength. The mean index rises by 0.1763 from 656 to 486 nm, for an Abbe number of 18.3, which doesn't count, since the crystal absorbs at or near those wavelengths.", "Sunlight (AM1.5G) offers 61.3 mA/cm² above the band gap of 0.63 eV, of which a film 500 nm thick on a mirror, with no reflection at its front, absorbs 48.9. With only the radiative loss of a perfect absorber with that gap, a film's efficiency would be 15.9%.", "Spin–orbit coupling, which is left out, narrows the least direct gap by 0.09 eV, and may move the onsets by as much.", "The onsets share the error of HSE06's gap. In our tests on 27 semiconductors to which it gave under 1 eV, HSE06 missed the measured gap by 0.2 eV on average.", "The remaining notes are on the crystal's structure and ground state.", "The ground state's band edges weren't searched for again with spin–orbit coupling, so its gap with that may be too wide.", "In r²SCAN+rVV10, a gap as narrow as this crystal's is often half the real one, or less."]}, "run_times": {"this_property": ["HSE06 single point with band energies (26 atoms, 12 k-points, bands at 5 k-points): 47 s on 32 vCPUs (AMD EPYC).", "r²SCAN+rVV10 single point with independent-particle optics, 2 runs (26 atoms, 60 k-points): 28 s (1 k-point for the optics, 84 empty bands) and 22 min (187 empty bands) on 16 vCPUs (AMD EPYC).", "Together these used 6.5 vCPU-hours."]}}